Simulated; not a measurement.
{"material": "amorphous Si₇₆P₂₄ oxide", "family": "silicate glasses and oxynitrides", "design": {"base": "Si", "second": "P", "second_percent": 24, "third": null, "third_percent": 0, "fourth": null, "fourth_percent": 0, "nitrogen": 0}, "nominal_atomic_percent": {"O": 67.95, "P": 7.69, "Si": 24.36}, "method": "One cell of this glass, which learned potentials quenched from the melt and DFT then relaxed. One cell's values scatter about the glass's. Springs kept the hot anions from pairing. So fast a quench leaves more disorder than a real glass has, and the composition may really crystallise or unmix. VASP then calculated the cells in r²SCAN+rVV10 at one k-point, without spin. A cell counts as relaxed if no force is over 0.15 eV/Å. A learned potential proposes how the ions follow a strain or a field, and directions in which it slides are pinned. That can leave one cell's modulus a fifth too high. The moduli are Voigt's averages, an upper bound. Neighbours are counted within 1.32 times the cation's usual distance to its three nearest anions, and their means are over the cations. The mean bond length averages each kind of bond's median. The formation energy is from the elements' crystals and molecules, whose runs had their own cutoff and k-meshes, with no correction. The electrons' responses are plain r²SCAN's. The spectrum is of independent electrons on a finer mesh, with the empty bands raised by HSE06's shift. Tauc's line is fitted where α is 30,000 to 200,000 per cm, and no gap is given where it ends well below the cells' lowest transitions. The index is at 633 nm, from ε∞ in a finite field, with that spectrum's dispersion.", "check_against_measurements": {"summary": "Against measurements on dense films and bulk glasses of oxides and oxynitrides, this method's mean error, and its root-mean-square error in a change, were: density 1% low and 5% (45 cases); Young's modulus 18% low and 21% (29 cases); index 1% high and 3% (34 cases); dielectric constant κ 3% low and 37% (76 cases); Tauc gap 13% low and 23% (31 cases, and 1 with no value). Over amorphous materials of all sorts, they were 1% high and 2% for 50 bond lengths, and 1% high and 13% for 53 coordination numbers. No formation energy or thermal conductivity was compared.", "properties": {"density": {"bar": "met", "least_change_taken_as_resolved": "12%"}, "Young's modulus": {"bar": "missed, with an error in a change of 21% (23% among films), against a bar of 11% and 64% for predicting no change", "least_change_taken_as_resolved": "26%"}, "refractive index": {"bar": "missed, with an error in a change of 4.1% among films, against a bar of 3.5% and 19% for predicting no change", "least_change_taken_as_resolved": "7%"}, "dielectric constant κ": {"bar": "missed, with an error in a change of 37% (45% among films), against a bar of 15% and 90% for predicting no change", "least_change_taken_as_resolved": "57%"}, "Tauc gap": {"bar": "missed, with an error in a change of 23%, against a bar of 9% and 39% for predicting no change", "least_change_taken_as_resolved": "26%"}, "mean bond length": {"bar": "missed, with an error in a change of 2.7% among films, against a bar of 2% and 22% for predicting no change", "least_change_taken_as_resolved": "4%"}, "mean coordination number": {"bar": "missed, with an error in a change of 13% (15% among films), against a bar of 10% and 69% for predicting no change", "least_change_taken_as_resolved": "17%"}}}, "atoms_in_the_cell": {"O": 70, "P": 8, "Si": 25}, "density_g_per_cm3": 2.403, "youngs_modulus_gpa": 59.671, "mean_coordination": 4.03, "mean_bond_length_angstrom": 1.606, "formation_energy_ev_per_atom": -2.783, "bulk_modulus_gpa": 33.534, "shear_modulus_gpa": 24.792, "failures": [], "structure_from_the_learned_potential": {"cubic_cell_side_angstrom": 11.252, "positions_angstrom": {"O": [[1.639, 10.556, 0.045], [9.385, 10.006, 4.87], [0.465, 2.719, 10.275], [7.981, 5.959, 6.263], [0.49, 6.117, 5.632], [0.647, 9.133, 9.374], [3.159, 6.694, 1.456], [5.533, 7.207, 6.101], [7.145, 10.679, 8.164], [9.697, 3.807, 6.59], [3.982, 8.58, 11.231], [3.772, 8.926, 8.675], [4.938, 2.674, 5.523], [4.247, 0.066, 1.342], [10.154, 7.489, 4.596], [7.555, 4.159, 8.083], [9.768, 1.139, 6.113], [7.554, 8.198, 7.531], [6.704, 1.672, 3.798], [4.802, 0.082, 3.945], [5.12, 4.197, 7.629], [2.195, 1.754, 5.294], [5.954, 3.793, 9.892], [10.477, 6.625, 2.267], [9.511, 1.614, 11.114], [0.638, 2.263, 7.187], [7.972, 6.109, 2.017], [8.843, 8.467, 2.64], [1.285, 8.07, 0.248], [0.405, 2.208, 3.503], [3.959, 2.298, 2.756], [2.321, 0.319, 3.142], [10.545, 9.648, 0.153], [3.204, 2.269, 7.428], [8.073, 10.078, 0.537], [6.137, 6.142, 8.887], [3.158, 1.676, 10.878], [7.416, 3.531, 5.498], [0.43, 11.15, 4.847], [1.405, 6.705, 3.412], [7.115, 10.45, 3.351], [0.659, 3.867, 1.474], [5.747, 4.089, 3.49], [9.808, 4.203, 11.211], [2.845, 4.193, 9.233], [7.601, 8.131, 4.925], [10.843, 4.692, 3.817], [5.649, 1.586, 0.013], [5.832, 1.667, 7.761], [1.982, 4.067, 6.196], [4.591, 10.815, 7.135], [2.859, 6.601, 10.011], [4.61, 10.914, 10.183], [9.557, 2.921, 2.224], [3.372, 8.826, 6.047], [3.91, 7.222, 3.972], [0.868, 5.308, 10.476], [9.12, 7.657, 0.356], [6.19, 8.862, 9.758], [3.135, 6.271, 6.297], [3.265, 4.786, 3.082], [0.018, 0.335, 9.283], [6.633, 0.11, 5.687], [10.751, 10.162, 7.133], [2.006, 10.571, 7.625], [9.704, 2.184, 8.584], [8.841, 9.077, 9.601], [4.922, 3.996, 1.023], [7.459, 3.199, 0.703], [1.322, 5.888, 8.129]], "P": [[9.055, 7.081, 1.89], [1.991, 2.601, 6.544], [2.052, 5.394, 9.441], [6.195, 4.707, 8.677], [0.782, 9.437, 10.932], [6.379, 0.164, 4.131], [4.279, 0.807, 11.191], [9.024, 9.177, 11.175]], "Si": [[2.902, 6.374, 3.011], [6.074, 0.154, 7.217], [5.977, 3.175, 0.125], [9.028, 2.961, 0.694], [6.225, 3.027, 4.577], [8.187, 4.419, 6.589], [1.672, 5.677, 6.537], [10.978, 3.492, 2.77], [10.36, 10.901, 5.741], [4.44, 3.829, 2.556], [11.159, 6.326, 3.984], [4.664, 9.294, 9.978], [7.136, 7.347, 6.233], [4.023, 7.404, 5.577], [3.836, 0.701, 2.773], [1.271, 1.031, 4.112], [8.994, 8.556, 4.255], [3.395, 9.767, 7.354], [7.42, 9.182, 8.773], [10.562, 1.66, 9.87], [4.779, 2.703, 7.125], [0.551, 10.4, 8.334], [2.823, 7.486, 0.133], [0.174, 4.026, 11.189], [10.204, 2.356, 7.081]]}}, "structure_relaxed_by_dft": {"cubic_cell_side_angstrom": 11.267, "positions_angstrom": {"O": [[1.63, 10.548, 0.055], [9.409, 10.021, 4.876], [0.459, 2.724, 10.286], [7.979, 5.969, 6.262], [0.488, 6.103, 5.634], [0.653, 9.148, 9.377], [3.144, 6.691, 1.451], [5.534, 7.218, 6.093], [7.159, 10.683, 8.168], [9.717, 3.825, 6.616], [3.968, 8.589, 11.239], [3.783, 8.941, 8.678], [4.948, 2.678, 5.542], [4.265, 0.091, 1.336], [10.165, 7.495, 4.601], [7.559, 4.183, 8.101], [9.793, 1.154, 6.108], [7.548, 8.198, 7.551], [6.712, 1.691, 3.81], [4.836, 0.082, 3.942], [5.124, 4.191, 7.656], [2.202, 1.756, 5.314], [5.977, 3.846, 9.919], [10.484, 6.635, 2.264], [9.523, 1.603, 11.124], [0.645, 2.272, 7.201], [7.989, 6.108, 2.033], [8.847, 8.469, 2.65], [1.277, 8.067, 0.23], [0.429, 2.222, 3.515], [3.987, 2.306, 2.779], [2.344, 0.325, 3.153], [10.557, 9.629, 0.134], [3.206, 2.268, 7.447], [8.102, 10.097, 0.532], [6.12, 6.166, 8.864], [3.125, 1.655, 10.883], [7.43, 3.527, 5.529], [0.444, 11.17, 4.852], [1.399, 6.701, 3.412], [7.166, 10.499, 3.363], [0.656, 3.881, 1.476], [5.755, 4.112, 3.515], [9.812, 4.194, 11.231], [2.847, 4.194, 9.253], [7.615, 8.159, 4.947], [10.837, 4.694, 3.817], [5.621, 1.61, 11.232], [5.844, 1.662, 7.78], [2.0, 4.064, 6.209], [4.604, 10.825, 7.128], [2.851, 6.602, 10.019], [4.598, 10.929, 10.198], [9.577, 2.905, 2.227], [3.368, 8.834, 6.051], [3.902, 7.233, 3.969], [0.866, 5.304, 10.48], [9.112, 7.667, 0.371], [6.192, 8.884, 9.782], [3.137, 6.276, 6.294], [3.266, 4.79, 3.087], [0.031, 0.336, 9.299], [6.649, 0.124, 5.692], [10.766, 10.194, 7.142], [2.014, 10.59, 7.626], [9.717, 2.173, 8.591], [8.844, 9.072, 9.619], [4.935, 4.002, 1.036], [7.464, 3.174, 0.707], [1.328, 5.879, 8.136]], "P": [[9.062, 7.087, 1.901], [1.999, 2.603, 6.56], [2.05, 5.392, 9.45], [6.196, 4.73, 8.684], [0.78, 9.435, 10.935], [6.407, 0.182, 4.138], [4.264, 0.814, 11.193], [9.036, 9.18, 11.187]], "Si": [[2.897, 6.377, 3.01], [6.088, 0.151, 7.223], [5.983, 3.189, 0.12], [9.036, 2.943, 0.7], [6.235, 3.044, 4.598], [8.203, 4.433, 6.608], [1.677, 5.674, 6.54], [10.994, 3.489, 2.775], [10.383, 10.925, 5.741], [4.454, 3.841, 2.571], [11.168, 6.326, 3.99], [4.661, 9.309, 9.991], [7.136, 7.359, 6.242], [4.023, 7.414, 5.576], [3.86, 0.707, 2.779], [1.288, 1.037, 4.121], [9.007, 8.573, 4.266], [3.403, 9.783, 7.355], [7.421, 9.188, 8.789], [10.578, 1.657, 9.882], [4.785, 2.697, 7.146], [0.56, 10.422, 8.339], [2.818, 7.486, 0.127], [0.168, 4.029, 11.204], [10.222, 2.365, 7.089]]}}, "run_times": ["melt and quench on the learned potential PET-MAD-S 1.6, 4 runs (100 to 103 atoms): 3,250 to 6,116 s each on 4 vCPUs (AMD EPYC, Intel Xeon).", "r²SCAN+rVV10 relaxation in VASP, 6 runs (100 to 103 atoms): 242 to 366 s each on 16 vCPUs (AMD EPYC, Intel Xeon).", "r²SCAN response to a field in VASP, 4 runs (100 to 103 atoms): 932 to 1,949 s each on 16 vCPUs (AMD EPYC).", "r²SCAN response to a field in VASP (again, by damped steps, as the Born charges had missed their sum rule), 3 runs (100 to 103 atoms): 948 to 2,890 s each on 16 vCPUs (AMD EPYC, Intel Xeon).", "r²SCAN+rVV10 force constants in VASP, 4 runs (100 to 103 atoms): 463 to 660 s each on 16 vCPUs (AMD EPYC).", "r²SCAN+rVV10 elastic constants in VASP, 6 runs (100 to 103 atoms): 590 to 1,178 s each on 16 vCPUs (AMD EPYC, Intel Xeon).", "HSE06 levels in VASP, 4 runs (100 to 103 atoms): 118 to 162 s each on 16 vCPUs (AMD EPYC, Intel Xeon).", "r²SCAN optical spectrum in VASP, 4 runs (100 to 103 atoms): 437 to 870 s each on 16 vCPUs (AMD EPYC, Intel Xeon).", "melt and quench on the learned potential PET-MAD-S 1.6 (with VASP's single points, to correct its pressure), 2 runs (103 atoms): 4,843 to 6,406 s each on 4 vCPUs (AMD EPYC)."]}